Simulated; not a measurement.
{"property": "hyperfine couplings of a paramagnetic defect, as ESR and ENDOR would see them", "host": "θ-Al₂O₃", "formula": "Al2O3", "defect": "a vacancy of Al next to an interstitial H", "symbol": "v_Al–H_i", "charge": -1, "spin_S": "1/2", "lies_on": "site 1 of Al's 2 kinds (4 O at a mean 1.77 Å in the crystal)", "method": "Every coupling is calculated by DFT, and not measured, in the plane-wave PAW program VASP 6.6.1 (a patched build), with the tensors as in Szász, Hornos, Marsman and Gali (Phys. Rev. B 88, 075202). Each is under its method's name: the screened hybrid HSE06; DD-PBE0, an unscreened hybrid with a share of 1/ε∞ = 0.332 of exact exchange (with ε∞ from r²SCAN in our DFT code); the meta-GGA r²SCAN; or the GGA PBEsol. With less exact exchange a trapped carrier tends to spread further. The cell has 190 sites, on r²SCAN's lattice from our DFT code, with the Γ point alone, a cutoff of 400 eV and the PAW files Al_GW, H and O. The starting structure and the spin came from an earlier search over sites, shapes and spins, in r²SCAN and HSE06 in our DFT code. HSE06 relaxed it at that spin, aiming at forces under 0.05 eV/Å. Each method was then made self-consistent at that one structure and spin, from HSE06's orbitals. The contact term includes VASP's perturbative term for the core's polarisation at O, which VASP finds with a GGA's potential in every method. It leaves out the frozen core's polarisation at Al. The calculation is scalar-relativistic, with no spin–orbit coupling, and so has no g shift and no orbital term. It has no vibrations either. Nuclear spins, moments and abundances are from EasySpin's table, after Stone (IAEA INDC(NDS)-0658 and 0650).", "lab_check": "For nuclei other than transition-metal guests' own, the method passed its check against 73 measured couplings of 45 centres: HSE06's median error in a coupling's size was 7%, with 65 within 30%. DD-PBE0's was 7%, r²SCAN's 10% and PBEsol's 19%. HSE06's median error in 16 measured quadrupole couplings' sizes was 8%, and 58 of 71 centres had the point group of their source's model. Signs weren't checked, and many of the measured values were read from abstracts or from others' tables. Another 8 measured centres have no finished calculation.", "known_error": "In tests in HSE06 on a few centres, the largest coupling of the atom with the most spin changed by up to 7% in a cell twice as large (5 centres, in SiC, AlN, Si₃N₄ and HfO₂), by up to 3% with a higher cutoff and finer grids (9 centres), and by under 1% when relaxed further (10). In the first two of those tests, weaker couplings changed by up to 11% and 6%. All of those were at the Γ point. For five more centres in smaller cells of InGaZnO₄, In₂O₃ and ZnO, three of them at a mean-value point, the higher cutoff and finer grids changed none by over 4%. In narrower gaps the spin reaches further, and the errors are larger: for Se⁺ in Si, in PBEsol, 512 sites on a mesh changed the nearest Si's coupling by about 20%, and a weaker one by over a factor of two. Each PAW file was tested on a few small radicals or free ions, against all-electron X2C in PySCF in the same functional, with the coupling's operator by our own code. Each isotope below has VASP's error in a for the worst test with s-like spin, and for the worst with pure p or d spin, whose a comes from polarisation alone, where there was such a test. Those errors are percentages of the all-electron HSE06 value, and a positive one lies on the side away from zero. With p or d spin, much of r²SCAN's and PBEsol's difference from HSE06 in a is this error in the core's treatment, so b and the atoms' spins compare the functionals more fairly. The field gradients weren't tested in that way. Quadrupole couplings of B, Zn, Ga, Ge and In may be somewhat off. Searching 61 defects again, with three times the random moves, found a lower state at 7 of their 183 stable charges (4%).", "definitions": "Couplings are for H = S·A·I, with the state's whole spin S, and include the sign of the isotope's magnetic moment. The isotropic part a is the contact term. The axial part b is half of the dipolar principal value of largest size, so an axial tensor has a + 2b along its axis and a − b across it. At g = 2, 28.0 MHz splits a line by 1 mT. Vzz is the electric field gradient's principal value of largest size, and η is |Vxx − Vyy|/|Vzz|. In the methods other than HSE06, b and Vzz are from the principal values whose axes lie nearest to HSE06's. An atom's spin is the net spin, in electrons, of all the space that is nearer to it than to any other atom, so a vacancy's is shared among its neighbours. The parts by angular momentum are those within its PAW sphere, which misses much of a diffuse orbital and can take in some of a neighbour's. Places are in Å from the defect's middle. They and the axes are in the Cartesian frame of the primitive cell below. A small v is a vacancy.", "notes": ["The quadrupole coupling of Al may be somewhat too small, through its PAW file."], "structure_in_HSE06": {"in_words": "One Al lies between the sites, with 6 O at 1.87 to 1.97 Å. One H lies between the sites, with 1 O at 0.97 Å. A 4-fold site of Al is empty, 1.79 Å from the Al and 0.92 Å from the H. A 4-fold site of Al is empty, 1.69 Å from the Al and 4.36 Å from the H. The two empty sites are 3.49 Å apart. Those two atoms are 2.67 Å apart. A host's atom between the sites, with an empty site beside it, has sometimes just swung aside, with its bonds whole.", "atoms_as_element_x_y_z_spin": ["Al 0.18 0.00 0.67 0.00", "H -0.51 0.01 -1.91 0.00", "O -0.91 0.01 -2.80 0.00", "O 0.48 -1.37 -0.62 0.00", "O 0.48 1.36 -0.63 0.00", "O -0.17 1.38 1.88 0.01", "O -0.17 -1.39 1.88 0.01", "O 1.31 -0.01 4.05 0.90", "O 2.11 0.00 0.83 0.00", "O -1.78 0.00 0.41 0.00", "Al -0.58 1.49 -3.86 0.00", "Al -0.58 -1.47 -3.87 0.00"]}, "spin_on_all_atoms_by_element": {"HSE06": {"Al": -0.01, "H": 0.0, "O": 1.01}, "DD-PBE0": {"Al": -0.01, "H": 0.0, "O": 1.01}, "r²SCAN": {"Al": -0.01, "H": 0.0, "O": 1.01}, "PBEsol": {"Al": -0.01, "H": 0.0, "O": 1.01}}, "isotopes": {"²⁷Al": {"I": "5/2", "γ/2π_MHz/T": 11.103, "Q_barn": 0.1466, "natural_abundance_percent": 100.0, "tests_on_radicals": {"with s-like spin": {"all_electron_a_in_HSE06_MHz": 640, "VASP's_error_percent": {"HSE06": -1, "r²SCAN": -5, "PBEsol": 0}}, "with pure p spin": {"all_electron_a_in_HSE06_MHz": -118, "VASP's_error_percent": {"HSE06": 4, "r²SCAN": 11, "PBEsol": -4}}, "VASP's_error_in_b_in_HSE06_percent": 0}}, "¹H": {"I": "1/2", "γ/2π_MHz/T": 42.577, "natural_abundance_percent": 99.9885, "tests_on_radicals": {"with s-like spin": {"all_electron_a_in_HSE06_MHz": 1440, "VASP's_error_percent": {"HSE06": 0, "r²SCAN": 1, "PBEsol": 0}}}}, "¹⁷O": {"I": "5/2", "γ/2π_MHz/T": -5.774, "Q_barn": -0.0256, "natural_abundance_percent": 0.038, "tests_on_radicals": {"with s-like spin": {"all_electron_a_in_HSE06_MHz": -275, "VASP's_error_percent": {"HSE06": 3, "r²SCAN": 15, "PBEsol": 6}}, "with pure p spin": {"all_electron_a_in_HSE06_MHz": -58.8, "VASP's_error_percent": {"HSE06": 5, "r²SCAN": 69, "PBEsol": 19}}, "VASP's_error_in_b_in_HSE06_percent": 2}}}, "about_the_shells": "No symmetry was imposed on the runs. The approximate point group has those of the crystal's operations that keep the nearby atoms within 0.07 Å (0.2 Å in a flexible network, if its bonds match), and the main spins and their couplings within 15%, in HSE06 or on a mesh if one was run. Spins and tensors are averaged over it, since the supercell and its k-point often have less symmetry than the defect. Where they split like nuclei by more than that, the group found is too low. A shell is the nuclei of one element that lie about as far from the defect's middle and whose principal values match within about 5% of the largest, by symmetry or by chance. Its values are their mean, and its place, neighbours and axis are those of one of them. Only the defect's own atoms, those with the most spin and the most strongly coupled are given, and none that lies nearly as close to the defect's image in the next cell. The values are for one frozen structure, whose spin can be gathered on fewer atoms than ESR finds. A real centre that hops or tunnels between like distortions shows their average, and one on another of the host's sites may differ.", "approximate_point_group": "Cs", "shells": [{"nucleus": "²⁷Al", "count": 1, "role": "the defect's own", "place_Å": "0.18 0.00 0.67", "from_the_nearest_atom_with_the_most_spin_Å": 3.56, "neighbours": "6 O at 1.87 to 1.97 Å", "spin_on_each_atom": {"HSE06": 0.0, "DD-PBE0": 0.0, "r²SCAN": 0.0, "PBEsol": -0.001}, "isotropic_a_MHz": {"HSE06": -0.53, "DD-PBE0": -0.41, "r²SCAN": -1.26, "PBEsol": -3.03}, "axial_b_MHz": {"HSE06": 0.43, "DD-PBE0": 0.44, "r²SCAN": 0.41, "PBEsol": 0.35}, "principal_values_in_HSE06_MHz": [-0.97, -0.95, 0.33], "axis_of_b_in_HSE06": "0.27 0.00 0.96", "quadrupole_coupling_eQVzz/h_MHz": {"HSE06": 6.26, "DD-PBE0": 6.3, "r²SCAN": 5.95, "PBEsol": 5.97}, "η_in_HSE06": 0.48}, {"nucleus": "¹H", "count": 1, "role": "the defect's own", "place_Å": "-0.51 0.01 -1.91", "from_the_nearest_atom_with_the_most_spin_Å": 6.23, "neighbours": "1 O at 0.97 Å", "spin_on_each_atom": {"HSE06": 0.0, "DD-PBE0": 0.0, "r²SCAN": 0.0, "PBEsol": 0.0}, "isotropic_a_MHz": {"HSE06": 0.0, "DD-PBE0": 0.0, "r²SCAN": -0.02, "PBEsol": -0.04}, "axial_b_MHz": {"HSE06": 0.29, "DD-PBE0": 0.29, "r²SCAN": 0.31, "PBEsol": 0.4}, "principal_values_in_HSE06_MHz": [0.58, -0.35, -0.23], "axis_of_b_in_HSE06": "0.25 0.00 0.97"}, {"nucleus": "¹⁷O", "count": 1, "role": "the one with the most spin in HSE06", "place_Å": "1.31 -0.01 4.05", "neighbours": "2 Al at 1.89 to 1.90 Å", "spin_on_each_atom": {"HSE06": 0.899, "DD-PBE0": 0.918, "r²SCAN": 0.852, "PBEsol": 0.723}, "spin_in_its_sphere_in_HSE06": {"s": 0.013, "p": 0.711}, "isotropic_a_MHz": {"HSE06": -49.1, "DD-PBE0": -54.8, "r²SCAN": -102, "PBEsol": -30.6}, "core's_part_of_a_in_HSE06_MHz": 112, "axial_b_MHz": {"HSE06": -133, "DD-PBE0": -135, "r²SCAN": -128, "PBEsol": -107}, "principal_values_in_HSE06_MHz": [-315, 84.6, 83.5], "axis_of_b_in_HSE06": "0.82 0.00 0.57", "quadrupole_coupling_eQVzz/h_MHz": {"HSE06": -15.4, "DD-PBE0": -15.7, "r²SCAN": -14.6, "PBEsol": -11.8}, "η_in_HSE06": 0.24}, {"nucleus": "²⁷Al", "count": 2, "place_Å": "0.90 -1.51 5.12", "from_the_nearest_atom_with_the_most_spin_Å": 1.89, "neighbours": "6 O at 1.85 to 2.04 Å", "spin_on_each_atom": {"HSE06": -0.005, "DD-PBE0": -0.005, "r²SCAN": -0.006, "PBEsol": -0.004}, "spin_in_its_sphere_in_HSE06": {"s": -0.003, "p": -0.005, "d": -0.001}, "isotropic_a_MHz": {"HSE06": -24.5, "DD-PBE0": -24.8, "r²SCAN": -24.7, "PBEsol": -22.9}, "axial_b_MHz": {"HSE06": 1.22, "DD-PBE0": 1.21, "r²SCAN": 1.04, "PBEsol": 0.99}, "principal_values_in_HSE06_MHz": [-25.8, -25.6, -22.1], "axis_of_b_in_HSE06": "0.27 0.81 -0.52", "quadrupole_coupling_eQVzz/h_MHz": {"HSE06": 3.43, "DD-PBE0": 3.47, "r²SCAN": 3.22, "PBEsol": 3.37}, "η_in_HSE06": 0.21}, {"nucleus": "¹⁷O", "count": 2, "place_Å": "2.74 -1.45 5.69", "from_the_nearest_atom_with_the_most_spin_Å": 2.61, "neighbours": "4 Al at 1.80 to 2.02 Å", "spin_on_each_atom": {"HSE06": 0.03, "DD-PBE0": 0.026, "r²SCAN": 0.035, "PBEsol": 0.041}, "spin_in_its_sphere_in_HSE06": {"s": 0.001, "p": 0.026}, "isotropic_a_MHz": {"HSE06": -7.22, "DD-PBE0": -7.82, "r²SCAN": -8.71, "PBEsol": -4.95}, "core's_part_of_a_in_HSE06_MHz": 4.39, "axial_b_MHz": {"HSE06": -5.72, "DD-PBE0": -5.2, "r²SCAN": -6.64, "PBEsol": -7.13}, "principal_values_in_HSE06_MHz": [-18.7, -1.53, -1.48], "axis_of_b_in_HSE06": "0.49 -0.56 0.67", "quadrupole_coupling_eQVzz/h_MHz": {"HSE06": -0.98, "DD-PBE0": -0.99, "r²SCAN": -0.92, "PBEsol": -0.9}, "η_in_HSE06": 0.63}, {"nucleus": "²⁷Al", "count": 2, "place_Å": "4.05 -1.46 4.44", "from_the_nearest_atom_with_the_most_spin_Å": 3.13, "neighbours": "4 O at 1.75 to 1.80 Å", "spin_on_each_atom": {"HSE06": -0.001, "DD-PBE0": -0.001, "r²SCAN": -0.001, "PBEsol": -0.001}, "isotropic_a_MHz": {"HSE06": -1.1, "DD-PBE0": -1.08, "r²SCAN": -1.16, "PBEsol": -1.3}, "axial_b_MHz": {"HSE06": 0.58, "DD-PBE0": 0.59, "r²SCAN": 0.56, "PBEsol": 0.5}, "principal_values_in_HSE06_MHz": [-1.7, -1.65, 0.05], "axis_of_b_in_HSE06": "0.87 -0.48 0.07", "quadrupole_coupling_eQVzz/h_MHz": {"HSE06": 5.79, "DD-PBE0": 5.81, "r²SCAN": 5.55, "PBEsol": 5.67}, "η_in_HSE06": 0.43}, {"nucleus": "²⁷Al", "count": 2, "place_Å": "-1.85 -2.93 4.47", "from_the_nearest_atom_with_the_most_spin_Å": 4.32, "neighbours": "4 O at 1.75 to 1.80 Å", "spin_on_each_atom": {"HSE06": 0.0, "DD-PBE0": 0.0, "r²SCAN": 0.001, "PBEsol": 0.001}, "isotropic_a_MHz": {"HSE06": 0.61, "DD-PBE0": 0.58, "r²SCAN": 0.66, "PBEsol": 0.68}, "axial_b_MHz": {"HSE06": 0.33, "DD-PBE0": 0.32, "r²SCAN": 0.34, "PBEsol": 0.34}, "principal_values_in_HSE06_MHz": [1.28, 0.31, 0.25], "axis_of_b_in_HSE06": "0.64 0.77 0.06", "quadrupole_coupling_eQVzz/h_MHz": {"HSE06": 5.57, "DD-PBE0": 5.6, "r²SCAN": 5.34, "PBEsol": 5.47}, "η_in_HSE06": 0.68}, {"nucleus": "²⁷Al", "count": 1, "place_Å": "-1.86 -0.01 4.48", "from_the_nearest_atom_with_the_most_spin_Å": 3.19, "neighbours": "4 O at 1.73 to 1.79 Å", "spin_on_each_atom": {"HSE06": -0.001, "DD-PBE0": -0.001, "r²SCAN": -0.001, "PBEsol": -0.001}, "isotropic_a_MHz": {"HSE06": -0.43, "DD-PBE0": -0.42, "r²SCAN": -0.48, "PBEsol": -0.84}, "axial_b_MHz": {"HSE06": 0.6, "DD-PBE0": 0.6, "r²SCAN": 0.57, "PBEsol": 0.48}, "principal_values_in_HSE06_MHz": [-1.04, -1.01, 0.76], "axis_of_b_in_HSE06": "0.99 0.00 -0.16", "quadrupole_coupling_eQVzz/h_MHz": {"HSE06": -5.13, "DD-PBE0": -5.16, "r²SCAN": -4.95, "PBEsol": -4.89}, "η_in_HSE06": 0.96}], "agreement_between_methods": {"about": "Each is against HSE06. The overlap is 1 − Σ|s − s′|/Σ(|s| + |s′|) over all atoms, and is 1 where their spins are the same. The counts and the mean are over the shells above that have a principal value of 5 MHz or more in HSE06, and the mean is of the changes' sizes, in the principal value whose axis lies nearest to that of HSE06's largest.", "DD-PBE0": {"overlap_of_the_atoms'_spins": 0.98, "shells_with_the_same_sign_of_a": "3 of 3", "same_strongest_shell": true, "mean_change_in_the_largest_principal_value_percent": 2}, "r²SCAN": {"overlap_of_the_atoms'_spins": 0.95, "shells_with_the_same_sign_of_a": "3 of 3", "same_strongest_shell": true, "mean_change_in_the_largest_principal_value_percent": 10}, "PBEsol": {"overlap_of_the_atoms'_spins": 0.83, "shells_with_the_same_sign_of_a": "3 of 3", "same_strongest_shell": true, "mean_change_in_the_largest_principal_value_percent": 11}}, "host_crystal": {"space_group": "C2/m", "primitive_cell_Å": ["0.0000 2.9100 0.0000", "-1.3533 0.0000 5.4554", "5.9045 -1.4550 -0.0128"], "supercell_matrix": [[4, -1, 0], [1, -1, -2], [3, 2, 1]], "nearest_image_Å": 12.9}, "run_times": ["a rough start in PBEsol or PBEsol+U, an HSE06 relaxation, and the couplings in HSE06 and then in the three other methods, in VASP (190 atoms): 6,400 s on 16 vCPUs (AMD EPYC)."]}